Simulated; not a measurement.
{"formula": "Pt4In", "space_group": "I4/m", "property": "plasma frequency and Fermi velocity", "method": {"name": "r²SCAN", "program": "The DFT code and BoltzTraP2 26.3.1", "known_error": "In our tests on 28 metals, its plasma frequencies missed the measured ones by 13% in the median and were mostly too high, most of all in the magnets Fe and FeSn, at 1.7 and 2.6 times the measured."}, "notes": ["BoltzTraP2 interpolated the bands from 7644 irreducible k-points. The sums over the Fermi surface are at 300 K, without spin–orbit coupling. The plasma frequency is Drude's, unscreened. All electrons are taken to have one mean free path λ, which isn't calculated. Correlations that make electrons heavier are left out."], "structure": {"cell": {"a": 6.304, "c": 4.052}, "sites": [["Pt", "8h", 0.1966, 0.4015, 0], ["In", "2a", 0, 0, 0]], "relaxed_in": "r²SCAN", "starting_structure": "a calculated one from the Alexandria database"}, "values": {"plasma_frequency_eV": 3.88, "rms_fermi_velocity_1e5_m_per_s": 3.33, "resistivity_times_mean_free_path_1e-16_ohm_m2": 13.8, "lowest_plasma_frequency_eV": 3.71, "highest_plasma_frequency_eV": 3.96, "resistivity_times_mean_free_path_along_best_axis_1e-16_ohm_m2": 13.7, "resistivity_times_mean_free_path_along_worst_axis_1e-16_ohm_m2": 14.0}, "ground_state": {"method": "r²SCAN", "program": "dft", "energy_above_hull_meV_per_atom": 62, "magnetic_order": "none"}, "notes_on_the_results": {"notes": ["The plasma frequency is 3.96 eV in the ab plane and 3.71 along c, with a root mean square of 3.88. On their own k-mesh, these sums have 0.84 states per eV and atom at the Fermi level.", "The resistivity times λ is 13.7 × 10⁻¹⁶ Ω m² in the ab plane and 14.0 along c, with a harmonic mean of 13.8."]}, "run_times": {"this_property": ["r²SCAN single point with band energies, 6 runs (5 atoms, 640 k-points): from 12 s (bands at 168 k-points) to 21 s (bands at 320 k-points) on 4 vCPUs (AMD EPYC), summing to 1.7 min.", "r²SCAN single point with band energies, 8 runs (5 atoms, 640 k-points): from 11 s (bands at 1,155 k-points) to 13 s (bands at 1,342 k-points) on 16 vCPUs (AMD EPYC), summing to 92 s.", "BoltzTraP2, band interpolation and Boltzmann transport, 4 runs (5 atoms, 6 bands): from 11 s (168 irreducible k-points) to 50 s (2,684 irreducible k-points) on 4 vCPUs (AMD EPYC), summing to 91 s.", "BoltzTraP2, band interpolation and Boltzmann transport (5 atoms, 6 bands, 7,644 irreducible k-points): 3.7 min on 32 vCPUs (AMD EPYC).", "Together these used 2.6 vCPU-hours."]}}